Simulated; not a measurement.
{"formula": "Tm", "space_group": "P6_3/mmc", "property": "sound speeds, the Debye temperature, and rough estimates of the thermal conductivity", "method": {"name": "Christoffel's equation for sound, starting from the crystal as relaxed in BEEF-vdW", "program": "VASP 6.6.1", "run_in": "BEEF-vdW", "by_quantity": ["Debye temperature, longitudinal speed of sound, transverse speed of sound: BEEF-vdW, from the elastic constants"], "in_general": "The elastic constants, from strained cells in the ground state's own method, give the speeds and the Debye temperature. Cahill's model gives the conductivity of a glass, and Slack's formula a rough one for the crystal, with no scattering calculated and the anharmonicity guessed from Poisson's ratio. In our test on 51 measured crystals, with r²SCAN's elastic constants, Slack's was typically off by a factor of 2.6, either way. The ground state's own program gives the stresses. Our own scripts fit the elastic constants to them, and apply the published formulas.", "caveats": ["Our PAW files hold the 4f electrons of Tm in the core, as those of a trivalent ion, so its 4f moments and levels are left out unless a method treats that shell by name."]}, "values": {"longitudinal_sound_speed_of_a_polycrystal_in_km/s": 3.1, "shear_sound_speed_of_a_polycrystal_in_km/s": 1.83, "Debye_mean_of_the_sound_speeds_in_km/s": 2.03, "highest_sound_speed_in_any_direction_in_km/s": 3.19, "lowest_sound_speed_in_any_direction_in_km/s": 1.79, "acoustic_impedance_of_a_polycrystal_in_MRayl": 28.8, "Debye_temperature_from_the_elastic_constants_in_K": 194, "least_lattice_thermal_conductivity_at_300_K_by_Cahill's_model_in_W/(m_K)": 0.38, "lattice_thermal_conductivity_at_300_K_by_Slack's_formula_in_W/(m_K)": null}, "structure": {"cell": {"a": 3.553, "c": 5.526}, "sites": [["Tm", "2c", "1/3", "2/3", 0.25]], "relaxed_in": "BEEF-vdW", "starting_structure": "a measured one from the Crystallography Open Database"}, "notes_on_the_results": {"notes": ["Sound, from the elastic constants by VASP's BEEF-vdW: in a polycrystal 3.10 km/s lengthwise and 1.83 in shear, from a bulk modulus of 47.7 GPa, a shear modulus of 31.1 GPa and a density of 9.29 g/cm³. Its acoustic impedance is 28.8 MRayl.", "The three waves' speeds in km/s are 3.11, 1.81 and 1.79 along a; 3.19, 1.79 and 1.79 along c. Over all directions they range from 1.79 to 3.19.", "Debye temperature: 194 K, from a mean speed of 2.03 km/s, which is over the single crystal's directions and weights the slowest waves most.", "Cahill's model gives 0.38 W/(m K) at 300 K for the conductivity that its lattice would have as a glass, which is roughly the least that it could have.", "In BEEF-vdW it is a metal, whose electrons carry and scatter heat, so Slack's estimate is left out."]}, "run_times": {"this_calculation": ["The learned potential PET-OMat, finite-difference Hessian to precondition DFT's relaxation, 4 runs (2 atoms): 1 to 13 s each on 4 vCPUs (AMD EPYC), summing to 28 s.", "VASP, BEEF-vdW relaxation in a fixed cell for the elastic constants, 4 runs (2 atoms, 7,935 k-points): from 40 s (1 step) to 4.0 min (3 steps) on 16 vCPUs, summing to 9.4 min.", "Together these used 2.5 vCPU-hours."]}}